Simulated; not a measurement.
{"formula": "KZn4P3", "space_group": "R-3m", "property": "point defect", "of": {"defect": "interstitial H"}, "method": {"name": "r²SCAN supercell at one k-point, searched from several starting structures in PBEsol, corrected for its size, and set against HSE06's band edges", "program": "VASP 6.6.1, with our DFT code for the band edges and the permittivity, and pydefect 0.10.1 for the correction", "known_error": "Hydrogen's levels were 0.07 eV from measured ones on average in eight semiconductors; formation energies were 0.5 eV off for Schottky and Frenkel pairs, nearly all in halides, and a like calculation of neutral oxygen vacancies was 0.8 eV off."}, "notes": ["Charges from +1 to −1 were calculated, in a supercell of 56 atoms whose images lie 10.6 Å apart. There, at one mean-value k-point, away from Γ, VASP relaxed 13 defect structures with PBEsol, and then, with r²SCAN, the best at each charge that the defect held. A relaxation stops, often at its first step in the second functional, once it is predicted to gain under 4 meV more in the first or 8 meV in the second, and that gain is counted. One that runs out of steps may have up to 50 meV left. The size correction (after Kumagai and Oba) uses a static permittivity of 18 to 29 by axis.", "H₂ is taken as no richer than at 1000 K and 1 bar, and all else is at 0 K.", "Only its likeliest places were calculated, so a lower one may have been missed. Only the nearest neighbours are listed, so longer bonds may be left out."], "caution": "The crystal's structure or ground state is in some doubt; see the notes after the results.", "values": {"host_band_gap_eV": 1.2, "stable_charges": [1, -1], "transition_levels": [{"charges": "+1/-1", "above_valence_band_eV": 0.75, "below_conduction_band_eV": 0.45}], "formation_energy_with_fermi_level_at_valence_band_top_eV": {"+1": 0.85, "-1": 2.35}, "formation_energy_with_fermi_level_in_mid_gap_eV": 1.45, "growth_for_these_energies": {"favours_the_defect": "most", "chemical_potentials_from_elements_at_0_K_eV": {"H": -0.71}, "in_equilibrium_with": ["H₂ gas at 1000 K and 1 bar"]}}, "structure": {"cell": {"a": 4.015, "c": 34.23}, "sites": [["K", "3a", 0, 0, 0], ["Zn", "6c", 0, 0, 0.1964], ["Zn", "6c", 0, 0, 0.4134], ["P", "3b", 0, 0, 0.5], ["P", "6c", 0, 0, 0.265]], "relaxed_in": "r²SCAN", "starting_structure": "a measured one from the Crystallography Open Database"}, "ground_state": {"method": "r²SCAN", "program": "our DFT code", "energy_above_hull_meV_per_atom": 0, "magnetic_order": "none"}, "notes_on_the_results": {"notes": ["Aligned by the mean electrostatic potential, HSE06's valence-band top lies 0.28 eV below r²SCAN's, and its conduction-band bottom 0.18 eV above r²SCAN's, whose gap is 0.73 eV with the supercell's settings. Unless it is said below, a deep level stays put while those edges move, so its depth changes by that edge's shift.", "The level (+1/−1) takes more than one electron at once (negative U), and there the charge 0 lies 0.44 eV higher by a hydrogen-like estimate.", "At a charge of +1, it has 1 P at 1.44 Å, and one Zn atom has moved 0.7 Å away from it. At a charge of −1, it has 2 Zn at 1.67 Å.", "The remaining notes are on the crystal's structure and ground state.", "Learned potentials relaxed some other structures of this formula and put them higher, and DFT didn't calculate them, so one may still be lower.", "At its size, the gap in r²SCAN is typically 20 to 40% too narrow, by our tests, and can be under half the real one."]}, "run_times": {"this_property": ["Our DFT code, r²SCAN single point (8 atoms, 100 k-points): 7 s on 4 vCPUs (Intel Xeon).", "Our DFT code, HSE06 single point with band energies (8 atoms, 98 k-points, bands at 1 k-point): 18 s on 16 vCPUs (AMD EPYC).", "Our DFT code, r²SCAN single point with band energies (8 atoms, 98 k-points, bands at 4 k-points): 7 s on 4 vCPUs (Intel Xeon).", "Our DFT code, r²SCAN DFPT Γ-point phonons, permittivity and Born charges with their ground state (8 atoms, 169 k-points, 512-point k-mesh for the density and further k-points of its own for the field's response): 2.1 min on 16 vCPUs (Intel Xeon).", "pydefect, finite-size charge corrections, 13 runs: 2 to 3 s each on 4 vCPUs (AMD EPYC), summing to 30 s.", "Its runs, timed or not, include those on the perfect crystal, and any on an element, but not those behind its hull of competing phases."]}}